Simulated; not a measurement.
{"property": "XPS core-level shifts at a defect", "host": "monoclinic HfO₂", "formula": "HfO2", "space_group": "P2_1/c", "defect": "Nb on a site of Hf next to an interstitial N", "symbol": "Nb_Hf–N_i(0)", "charge": 0, "series": ["Core-level shifts of Nb in monoclinic HfO₂", "Core-level shifts of N in monoclinic HfO₂", "Core-level shifts of the host's atoms around a guest on a site of Hf next to an interstitial N in monoclinic HfO₂"], "method": "Every value is calculated by DFT, and not measured, in the plane-wave PAW program VASP 6.6.1. The cell has 144 sites, on a lattice from r²SCAN in our DFT code, with one mean-value k-point, a cutoff of 410 eV and the PAW files Hf_sv_GW, N, Nb_sv and O. The start is the lowest state of this charge in an earlier search of many sites, shapes and spins, in r²SCAN and HSE06. Its relaxation is in the meta-GGA r²SCAN, as a closed shell. That state's bonds, charges and core levels are used to choose at most three atoms, within 5.5 Å of the defect. On that structure, r²SCAN, the screened hybrid HSE06 and the GGA PBEsol give each one's binding energy as the difference of two total energies (ΔSCF), without and with a whole core hole. Its electron leaves the cell, the valence electrons relax, and the atoms and the other core electrons are held. The hole has no spin, and there is no spin–orbit coupling. Such an energy holds a constant of the PAW file, so only its shift is given, from a reference in the same supercell. Our own code aligns each cell with the perfect one by its far atoms' core levels, and takes out the potential of a charged defect's images, as Kumagai and Oba's point charges (Phys. Rev. B 89, 195205) in the crystal's calculated static permittivity. Bader charges are from critic2, with the smooth valence density summed in the whole density's basins, so they can differ from all-electron ones. The warm-ups start from neutral atoms' density, which in a charged cell draws a harmless warning from VASP's mixer (BRMIX).", "definitions": "A positive shift is to a higher binding energy. It's that between two peaks of one sample, with one Fermi level, in the limit of few defects. A defect that moves the Fermi level also moves all the peaks together, which isn't counted. A charged defect's own potential is counted, with no screening by free carriers or by a nearby defect of the other sign. The initial-state part is from the Kohn–Sham core level in the ground state, and the screening part is the rest, which is negative where the electrons screen the hole better than at the reference. The final state is the one that an SCF with a closed shell reached, and there are no satellites, widths or intensities. Few atoms lie beside a dilute defect, so a shift doesn't show that its peak could be seen. A small v is a vacancy.", "lab_check": "This method missed its lab check, whose mark was a mean miss of 25%. On 36 shifts of a host's atom with one or two known bonds changed, r²SCAN's mean miss was 0.63 eV, or 56% of the measured shifts' mean size (59% in HSE06 and 52% in PBEsol). Of the 34 that were measured at 0.3 eV or more, it gave 33 the right sign and 1 almost no shift, but it gave the smaller shift of Si–H in silicon the wrong sign. All are lines of O, C, Si, Ge or As, so no metal's line was checked, and none was measured at a lone defect in a bulk crystal. They are of the same bond at a surface, at an interface or in a film, where its strain, screening and charge differ. Our shift was too large in 13 of the 14 where our defect was charged (mostly O–H), and too small in 15 of the 22 where it was neutral. On 6 shifts between two forms of a guest, mostly in heavily doped or implanted samples, r²SCAN's mean miss was 2.55 eV (89%), with every sign right. Most of that miss is from two shifts in SiO₂ between forms of opposite charge, which it made about 2.5 times too large.", "known_error": "In our tests in r²SCAN, a cell about twice as large moved 35 shifts at 16 charged defects by a mean 0.02 eV (1.5% of their mean size) and at most 0.08, and 12 shifts at 6 neutral ones by a mean 0.04 eV (6%) and at most 0.15, at a deep defect in silicon. A cutoff of 600 eV with harder PAW files for the light elements moved 20 shifts by a mean 0.01 eV (0.7%). Like atoms' core levels in the perfect cells differ by up to 0.04 eV, and mostly by under 0.01, so a shift of under 0.1 eV means little. Searching 61 defects again, with three times the random moves, found a lower state at 7 of their 183 stable charges (4%).", "lines": [{"line": "Nb 3d", "atom": "Nb2", "which": "the defect's own Nb", "neighbours_in_r²SCAN": "7 O at 1.98 to 2.31 Å and 1 N at 2.02 Å", "Bader_charge_in_r²SCAN_e": 2.73, "against": "the line of Nb_Hf(+1) in the same crystal", "shift_eV": {"r²SCAN": -0.86, "HSE06": -0.93, "PBEsol": -0.8}, "agreement_between_methods": "The three methods agree on the sign. They span 0.13 eV, or 15% of their mean size.", "parts_in_r²SCAN_eV": {"initial_state": -0.72, "screening": -0.14}, "alignment_and_images_included_in_r²SCAN_eV": -0.13, "reference_sites_in_r²SCAN": [{"neighbours": "7 O at 1.93 to 2.24 Å", "Bader_charge_e": 2.83}]}, {"line": "N 1s", "atom": "N3", "which": "the defect's own N", "neighbours_in_r²SCAN": "1 O at 1.47 Å, 1 Nb at 2.02 Å and 2 Hf at 2.17 to 2.24 Å", "Bader_charge_in_r²SCAN_e": -0.84, "against": "the line of N_O(-1) in the same crystal", "shift_eV": {"r²SCAN": 2.81, "HSE06": 2.85, "PBEsol": 2.69}, "agreement_between_methods": "The three methods agree on the sign. They span 0.16 eV, or 6% of their mean size.", "parts_in_r²SCAN_eV": {"initial_state": 2.67, "screening": 0.14}, "alignment_and_images_included_in_r²SCAN_eV": 0.24, "reference_sites_in_r²SCAN": [{"neighbours": "4 Hf at 2.10 to 2.17 Å and 4 O at 2.57 to 2.70 Å", "Bader_charge_e": -1.7}]}, {"line": "O 1s", "atom": "O1", "which": "part of the defect itself, on no site of O's own or sharing one", "neighbours_in_r²SCAN": "1 N at 1.47 Å, 1 Nb at 2.01 Å and 2 Hf at 2.18 to 2.68 Å", "Bader_charge_in_r²SCAN_e": -0.8, "against": "the mean line of O's sites in the perfect crystal", "shift_eV": {"r²SCAN": 1.45, "HSE06": 1.47, "PBEsol": 1.48}, "agreement_between_methods": "The three methods agree on the sign. They span 0.03 eV, or 2% of their mean size.", "parts_in_r²SCAN_eV": {"initial_state": 1.66, "screening": -0.21}, "alignment_and_images_included_in_r²SCAN_eV": 0.07, "reference_sites_in_r²SCAN": [{"share": 0.5, "neighbours": "4 Hf at 2.14 to 2.25 Å", "Bader_charge_e": -1.35, "shift_from_the_mean_eV": 0.24}, {"share": 0.5, "neighbours": "3 Hf at 2.04 to 2.14 Å", "Bader_charge_e": -1.29, "shift_from_the_mean_eV": -0.24}]}], "structure_in_r²SCAN": {"shape": "One O lies between the sites, with 1 N at 1.47 Å, 1 Nb at 2.01 Å, 2 Hf at 2.18 to 2.68 Å and 6 O at 2.30 to 2.81 Å. One Nb lies on a 7-fold site of Hf, with 7 O at 1.98 to 2.31 Å and 1 N at 2.02 Å. One N lies on a 3-fold site of O, with 1 O at 1.47 Å, 1 Nb at 2.02 Å and 2 Hf at 2.17 to 2.24 Å. The site of O that holds N is of kind 2 of 2, which has 3 Hf at 2.04 to 2.14 Å in the perfect crystal.", "largest_force_eV_per_Å": 0.02, "triplet_above_the_closed_shell_at_this_structure_and_k_point_eV": 2.71, "nearest_and_most_shifted_atoms": {"columns": "atom, x, y and z (Å from the defect's middle), Bader charge (e), and initial-state shift (eV; Hf 4f, N 1s, Nb 3d and O 1s) from its own site in the perfect crystal, or for one of the defect's own atoms from its reference", "rows": ["O1 -0.458 -0.211 0.823 -0.80 +1.66", "Nb2 0.783 -0.689 -0.691 +2.73 -0.72", "N3 -0.325 0.900 -0.132 -0.84 +2.67", "O4 -0.809 -1.805 -1.041 -1.23 +0.44", "O5 1.459 -2.111 0.702 -1.32 +0.18", "O6 0.097 -0.052 -2.595 -1.26 +0.19", "O7 2.333 0.441 -1.618 -1.32 +0.21", "Hf8 -2.190 2.008 -0.263 +2.61 -0.07", "Hf9 0.337 1.490 1.926 +2.62 -0.01", "O10 1.869 -2.177 -1.866 -1.33 +0.14", "O11 -1.001 0.297 3.003 -1.26 -0.37", "O12 2.000 0.396 0.950 -1.33 -0.07", "O13 -1.345 -2.561 1.669 -1.29 +0.00", "O14 -1.358 2.623 1.604 -1.29 -0.01", "Hf15 -2.465 -1.008 2.401 +2.66 +0.14", "O16 -0.932 3.446 -0.962 -1.28 +0.06", "O17 -3.262 3.006 -1.868 -1.35 +0.14", "O18 -1.304 0.805 5.444 -1.28 -0.17"]}, "references": {"N_O(-1)": "One N lies on a 4-fold site of O, with 4 Hf at 2.10 to 2.17 Å and 4 O at 2.57 to 2.70 Å. The site of O that holds N is of kind 1 of 2, which has 4 Hf at 2.14 to 2.25 Å in the perfect crystal.", "Nb_Hf(+1)": "One Nb lies on a 7-fold site of Hf, with 7 O at 1.93 to 2.24 Å."}, "primitive_cell_Å": ["5.1136 0.0000 -0.0068", "0.0000 5.1816 0.0000", "-0.8647 0.0000 5.2237"], "supercell_matrix": [[-1, 2, -1], [1, 2, 1], [2, -1, -1]], "nearest_image_Å": 12.4}, "run_times": ["r²SCAN relaxation in VASP, with core levels and a triplet's single point, 3 runs (144 to 145 atoms): 472 to 909 s each on 16 vCPUs (AMD EPYC, Intel Xeon).", "r²SCAN relaxation of the perfect cell in VASP, with core levels and Bader charges (144 atoms): 341 s on 16 vCPUs (AMD EPYC).", "r²SCAN single point in VASP, and its Bader charges in critic2, 4 runs (144 to 145 atoms): 223 to 359 s each on 16 vCPUs (AMD EPYC, Intel Xeon).", "r²SCAN single points without a core hole and with each, in VASP, from a semilocal warm-up, 4 runs (144 to 145 atoms): 404 to 1,854 s each on 16 vCPUs (AMD EPYC, Intel Xeon).", "HSE06 single point without a core hole, in VASP, from a semilocal warm-up, 4 runs (144 to 145 atoms): 1,096 to 2,027 s each on 16 vCPUs (AMD EPYC, Intel Xeon).", "HSE06 single point with a core hole, in VASP, from a semilocal warm-up, 7 runs (144 to 145 atoms): 1,254 to 2,399 s each on 16 vCPUs (AMD EPYC, Intel Xeon).", "PBEsol single points without a core hole and with each, in VASP, from a semilocal warm-up, 4 runs (144 to 145 atoms): 357 to 1,013 s each on 16 vCPUs (AMD EPYC, Intel Xeon).", "PBEsol single point without a core hole, in VASP, from a semilocal warm-up (144 atoms): 222 s on 16 vCPUs (AMD EPYC)."]}